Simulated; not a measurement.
{"material": "amorphous SiO₂/largely crystalline HfO₂ with an oxide layer of 50% Ho and 50% Tl", "family": "dipole layers between amorphous silica and largely crystalline hafnia", "design": {"dopant": "Ho", "codopant": "Tl", "share": 50}, "added_cations_1e14_per_cm2": {"Ho": 3.63, "Tl": 3.63}, "method": "Learned potentials made this structure. NEP89 quenched the two films, and PET-MAD relaxed them, and then, with every mass set to 25 u, melted the middle of the stack at 5000 K, held it at 3200 K for 4.5 ps, cooled it to 1400 K in 9 ps and then to 100 K, and relaxed it. r²SCAN in our DFT code at 500 eV (PAW, Γ point, dipole correction) then relaxed it for up to 12 steps, towards 0.12 eV/Å. Atoms tagged 0 stayed where the potentials put them, and those tagged 2 moved as one body. The undoped stacks' and crystalline oxides' values were calculated beforehand in our DFT code, with the same PAW files. A threshold shift is the vacuum step of a blank, which is the same stack with a layer of HfO₂, less this stack's. The learned potential is poor for open 4f shells, so it melted Y in place of Ho, and only the DFT relaxation tells the two apart. There Ho is trivalent, with its 4f electrons held in the core, so their levels are left out of the gap.", "check_against_measurements": "This method missed its check: for six elements, differences between mean shifts were 0.32 V off, where 0.25 was allowed and predicting no change gives 0.44. That supports a large change's direction, and not its size. The other quantities are unchecked. No measured shift was compared for Ho. No measured shift was compared for Tl.", "limits": "There is no silicon channel, gate metal or fixed charge, and the layer was put at the interface by hand. The potentials have no explicit long-range electrostatics. PET-MAD's energies favour large dipoles more than r²SCAN's do, so it probably exaggerates differences between layers. The slab's free faces can set its gap. The melt's height is fixed by an assumed volume for each oxide, which the added thickness mostly repeats.", "note": "This is one small glass. Its step scatters from glass to glass by 0.6 to 1.2 V, depending on the layer, so only the mean of many is a prediction. A state's shares are as our DFT code divides it among the atoms, and another division would give other shares.", "caution": "Some of these results are doubtful; see the notes after them.", "zero_of_the_shifts": "The blank only adds HfO₂ to HfO₂, which should shift nothing, yet its vacuum step lies 0.26 ± 0.05 V from that of the stack with no layer, for an unknown cause. So the zero of these shifts is unsure by about that much, and those from the blank were mostly more negative than the measured ones.", "threshold_shift_of_all_cells_V": {"mean": -0.807, "standard_error": 0.076, "cells": 126, "mean_from_the_stack_with_no_layer": -0.536}, "r2SCAN": {"vacuum_step_hafnia_less_silica_eV": -0.809, "slab_gap_eV": 3.608, "highest_filled_state_shares": {"Si": 0.01, "O": 0.82, "Hf": 0.02, "Tl": 0.14, "Ho": 0.02}, "lowest_empty_state_shares": {"Si": 0.02, "O": 0.35, "Hf": 0.04, "Tl": 0.51, "Ho": 0.08}, "threshold_shift_V": -1.495, "largest_force_left_eV_per_angstrom": 0.07, "dopants": {"Ho": {"effective_coordination_number": 5.42, "oxygen_bond_angstrom": 2.3, "share_of_its_oxygens_on_Si": 0.56, "share_of_its_oxygens_on_Hf": 0.56}, "Tl": {"effective_coordination_number": 3.99, "oxygen_bond_angstrom": 2.655, "share_of_its_oxygens_on_Si": 0.88, "share_of_its_oxygens_on_Hf": 0.18}}, "Si_O_Si_bridges": 41, "oxygens_on_one_Si": 16, "O_O_bonds": 0}, "structure_from_the_learned_potentials": {"cell_angstrom": [10.5, 10.5, 29.0], "elements": "Si O Si Si Si O O Si O O Si O O O O O Si O Si O O O O Si O Si Si O O O O Si O O O Si Si Si O O O Si Si Si Si O Si O O O O O O Si O O Si O O O O O O O O O Si O O Si O O Hf Hf O O O O Hf O Hf O O O O O O O Hf O O O O Hf Hf O O O Hf Hf O O Hf Hf O O O Hf O O O O O O O Hf Hf O Hf O O O O O O O O Hf O Hf O Hf Hf O O Hf O Hf O Hf O Hf Hf O O Tl O Tl Ho Tl O O O O Ho Tl O Ho Ho O", "tags": "0001010000011000011101010110001101000011101101101010110000110100111010112122212111221112112122221221222122112211222122111122111212112112212211111111111111111111", "positions_angstrom": [[4.517, 4.554, 6.155], [3.075, 4.313, 6.848], [4.161, 9.939, 6.172], [7.86, 7.91, 12.308], [8.043, 7.101, 6.238], [4.048, 0.634, 10.266], [4.951, 3.144, 5.499], [3.866, 0.668, 8.653], [1.1, 3.578, 8.515], [8.564, 9.489, 8.604], [5.426, 1.963, 6.516], [9.7, 0.268, 10.665], [10.086, 1.913, 12.732], [9.339, 2.092, 8.243], [1.422, 2.11, 6.408], [8.844, 5.83, 5.641], [1.598, 0.598, 6.989], [7.341, 8.632, 13.659], [3.192, 0.501, 11.683], [7.876, 8.937, 11.036], [9.036, 8.365, 6.3], [5.081, 4.829, 11.769], [6.899, 2.22, 7.081], [7.128, 3.539, 18.46], [2.257, 0.732, 8.467], [5.416, 6.271, 11.199], [9.152, 9.35, 10.108], [7.51, 6.721, 7.736], [4.508, 1.939, 7.87], [8.569, 0.456, 6.347], [0.633, 5.767, 11.136], [0.259, 7.309, 11.503], [5.689, 4.797, 7.262], [1.711, 3.587, 12.246], [2.621, 10.382, 5.953], [6.006, 6.187, 8.034], [9.541, 4.578, 6.357], [8.461, 1.982, 6.862], [4.183, 7.319, 11.426], [5.696, 6.145, 9.594], [10.33, 8.215, 10.206], [9.264, 9.726, 7.136], [2.696, 2.894, 13.397], [10.368, 5.454, 14.661], [1.624, 3.633, 6.962], [1.596, 0.538, 11.538], [0.04, 0.503, 12.08], [5.227, 0.574, 5.701], [6.796, 6.743, 11.936], [0.638, 4.596, 6.098], [3.62, 1.812, 12.558], [5.017, 7.252, 7.314], [10.165, 9.834, 13.113], [3.212, 8.048, 12.529], [9.304, 4.631, 7.99], [4.519, 5.859, 5.164], [5.155, 7.275, 5.687], [0.322, 10.137, 7.181], [9.375, 7.279, 12.388], [3.574, 7.547, 14.022], [6.736, 7.377, 5.303], [9.716, 4.338, 15.687], [4.384, 8.617, 5.266], [4.37, 9.854, 7.812], [5.59, 10.116, 18.229], [9.984, 3.587, 10.51], [0.284, 4.301, 11.799], [8.979, 3.137, 5.84], [1.636, 7.892, 12.149], [10.008, 3.449, 8.876], [6.918, 3.988, 16.808], [10.001, 4.645, 13.196], [3.679, 2.907, 22.316], [1.915, 6.573, 19.719], [8.922, 1.496, 21.83], [3.681, 1.534, 23.79], [1.932, 4.024, 22.013], [3.717, 7.92, 20.151], [0.18, 2.91, 22.311], [1.844, 10.35, 18.12], [7.305, 9.019, 18.402], [2.562, 2.222, 17.766], [5.427, 1.496, 21.83], [3.677, 6.794, 23.761], [0.409, 0.287, 15.892], [0.395, 5.381, 19.546], [7.13, 7.605, 19.983], [1.934, 9.281, 22.002], [5.281, 6.538, 19.645], [1.939, 2.124, 14.632], [7.179, 4.355, 23.834], [0.216, 2.53, 20.142], [3.676, 4.352, 23.836], [0.182, 8.164, 22.282], [5.427, 5.502, 23.4], [8.928, 4.021, 22.019], [3.692, 0.138, 19.813], [3.685, 9.59, 23.82], [8.932, 0.24, 23.408], [0.21, 9.125, 18.578], [5.427, 4.022, 22.024], [0.181, 4.355, 23.828], [7.182, 8.161, 22.286], [3.978, 3.756, 18.424], [0.178, 6.794, 23.754], [5.425, 6.749, 21.808], [3.571, 2.694, 20.177], [9.177, 6.291, 19.737], [5.436, 9.279, 22.005], [1.931, 6.754, 21.804], [9.0, 10.118, 18.106], [5.568, 2.411, 18.256], [7.176, 1.536, 23.791], [0.183, 9.592, 23.82], [0.181, 1.536, 23.781], [8.97, 1.31, 19.655], [3.683, 8.162, 22.283], [7.176, 6.795, 23.762], [5.561, 1.067, 19.755], [3.494, 5.384, 19.594], [7.163, 2.733, 20.166], [7.313, 0.041, 19.98], [8.923, 6.751, 21.804], [7.186, 9.591, 23.825], [5.803, 4.702, 18.998], [1.922, 7.854, 18.171], [0.218, 0.063, 19.949], [1.931, 5.502, 23.392], [9.519, 6.79, 15.072], [7.176, 2.908, 22.317], [8.305, 0.881, 14.86], [2.266, 0.786, 16.306], [8.929, 5.502, 23.394], [0.182, 7.904, 20.201], [5.163, 7.624, 17.964], [5.434, 0.24, 23.409], [1.935, 1.498, 21.828], [1.899, 1.386, 19.682], [8.932, 9.279, 22.002], [1.935, 0.24, 23.406], [5.491, 6.238, 15.236], [3.703, 9.173, 18.362], [3.471, 5.611, 15.088], [1.468, 5.643, 14.712], [8.213, 4.903, 18.738], [6.502, 4.402, 13.638], [8.309, 2.331, 18.095], [3.62, 3.808, 10.153], [5.494, 8.343, 15.292], [7.429, 1.06, 12.534], [7.34, 8.573, 16.406], [3.724, 3.968, 14.022], [3.63, 9.643, 12.448], [3.656, 9.812, 16.295], [9.994, 2.184, 14.912], [6.172, 1.79, 15.854], [3.431, 4.858, 16.864], [9.12, 9.346, 15.001], [8.102, 5.763, 16.581], [9.131, 7.485, 18.127]]}, "structure_after_r2SCAN": {"cell_angstrom": [10.5, 10.5, 29.0], "elements": "Si O Si Si Si O O Si O O Si O O O O O Si O Si O O O O Si O Si Si O O O O Si O O O Si Si Si O O O Si Si Si Si O Si O O O O O O Si O O Si O O O O O O O O O Si O O Si O O Hf Hf O O O O Hf O Hf O O O O O O O Hf O O O O Hf Hf O O O Hf Hf O O Hf Hf O O O Hf O O O O O O O Hf Hf O Hf O O O O O O O O Hf O Hf O Hf Hf O O Hf O Hf O Hf O Hf Hf O O Tl O Tl Ho Tl O O O O Ho Tl O Ho Ho O", "tags": "0001010000011000011101010110001101000011101101101010110000110100111010112122212111221112112122221221222122112211222122111122111212112112212211111111111111111111", "positions_angstrom": [[4.517, 4.554, 6.155], [3.075, 4.313, 6.848], [4.161, 9.939, 6.172], [7.886, 7.802, 12.175], [8.043, 7.101, 6.238], [4.035, 0.536, 10.249], [4.951, 3.144, 5.499], [3.866, 0.668, 8.653], [1.1, 3.578, 8.515], [8.564, 9.489, 8.604], [5.426, 1.963, 6.516], [9.65, 0.288, 10.701], [9.984, 1.737, 12.946], [9.339, 2.092, 8.243], [1.422, 2.11, 6.408], [8.844, 5.83, 5.641], [1.598, 0.598, 6.989], [7.38, 8.506, 13.532], [3.145, 0.465, 11.641], [7.884, 8.863, 10.944], [9.036, 8.365, 6.3], [4.83, 4.968, 11.772], [6.899, 2.22, 7.081], [7.415, 3.211, 17.886], [2.257, 0.732, 8.467], [5.359, 6.322, 11.147], [9.176, 9.362, 10.097], [7.51, 6.721, 7.736], [4.508, 1.939, 7.87], [8.569, 0.456, 6.347], [0.703, 5.756, 10.92], [0.303, 7.284, 11.37], [5.689, 4.797, 7.262], [1.71, 3.552, 12.128], [2.621, 10.382, 5.953], [6.006, 6.187, 8.034], [9.541, 4.578, 6.357], [8.461, 1.982, 6.862], [4.243, 7.501, 11.265], [5.679, 6.078, 9.571], [10.403, 8.273, 10.127], [9.264, 9.726, 7.136], [2.667, 2.822, 13.278], [10.468, 5.36, 14.478], [1.624, 3.633, 6.962], [1.545, 0.535, 11.54], [0.004, 0.441, 12.144], [5.227, 0.574, 5.701], [6.794, 6.65, 11.84], [0.638, 4.596, 6.098], [3.631, 1.808, 12.408], [5.017, 7.252, 7.314], [10.187, 9.614, 12.984], [3.236, 8.037, 12.441], [9.304, 4.631, 7.99], [4.519, 5.859, 5.164], [5.155, 7.275, 5.687], [0.322, 10.137, 7.181], [9.385, 7.157, 12.181], [3.687, 7.413, 13.856], [6.736, 7.377, 5.303], [9.825, 4.259, 15.493], [4.384, 8.617, 5.266], [4.37, 9.854, 7.812], [5.831, 9.776, 17.739], [9.96, 3.55, 10.494], [0.333, 4.338, 11.669], [8.979, 3.137, 5.84], [1.676, 7.802, 12.076], [10.008, 3.449, 8.876], [7.209, 3.61, 16.235], [10.03, 4.7, 13.005], [3.94, 2.544, 21.797], [2.188, 6.204, 19.178], [9.183, 1.133, 21.312], [3.942, 1.172, 23.271], [2.193, 3.662, 21.495], [3.936, 7.581, 19.647], [0.441, 2.547, 21.792], [2.076, 10.027, 17.694], [7.559, 8.706, 18.02], [2.784, 1.917, 17.332], [5.689, 1.133, 21.311], [3.938, 6.431, 23.242], [0.478, 0.066, 15.674], [0.671, 5.008, 19.01], [7.336, 7.271, 19.504], [2.195, 8.918, 21.483], [5.5, 6.211, 19.141], [1.943, 1.978, 14.449], [7.441, 3.992, 23.315], [0.468, 2.184, 19.626], [3.937, 3.989, 23.317], [0.444, 7.802, 21.763], [5.689, 5.14, 22.881], [9.189, 3.659, 21.5], [3.943, -0.201, 19.35], [3.946, 9.228, 23.301], [9.193, -0.123, 22.889], [0.445, 8.778, 18.094], [5.688, 3.66, 21.505], [0.443, 3.992, 23.31], [7.443, 7.798, 21.767], [4.21, 3.459, 17.994], [0.44, 6.432, 23.235], [5.686, 6.387, 21.289], [3.875, 2.317, 19.675], [9.472, 5.91, 19.233], [5.698, 8.916, 21.486], [2.193, 6.391, 21.285], [9.224, 9.786, 17.584], [5.844, 2.096, 17.728], [7.438, 1.174, 23.272], [0.445, 9.229, 23.301], [0.442, 1.173, 23.262], [9.242, 0.991, 19.138], [3.945, 7.799, 21.765], [7.438, 6.432, 23.244], [5.788, 0.746, 19.235], [3.786, 5.002, 19.289], [7.465, 2.407, 19.576], [7.563, -0.248, 19.497], [9.185, 6.388, 21.286], [7.447, 9.229, 23.306], [6.04, 4.422, 18.384], [2.155, 7.527, 17.649], [0.416, -0.291, 19.47], [2.192, 5.14, 22.874], [9.603, 6.695, 14.84], [7.438, 2.546, 21.798], [8.185, 0.574, 14.871], [2.393, 0.518, 15.878], [9.19, 5.14, 22.876], [0.488, 7.53, 19.696], [5.267, 7.287, 17.458], [5.696, -0.122, 22.89], [2.196, 1.135, 21.31], [2.146, 1.034, 19.199], [9.193, 8.917, 21.484], [2.196, -0.122, 22.887], [5.64, 5.978, 14.95], [3.902, 8.866, 17.892], [3.553, 5.502, 14.895], [1.563, 5.567, 14.514], [8.422, 4.609, 18.219], [6.499, 4.205, 13.34], [8.727, 2.065, 17.51], [3.605, 3.794, 10.112], [5.642, 8.101, 15.05], [7.47, 0.99, 12.4], [7.513, 8.061, 16.12], [3.744, 3.83, 13.92], [3.55, 9.65, 12.489], [3.838, 9.557, 15.864], [9.74, 1.983, 15.239], [6.012, 1.514, 15.346], [3.471, 4.734, 16.669], [9.192, 9.127, 14.872], [8.093, 5.644, 16.168], [9.382, 7.191, 17.723]]}, "notes_on_the_results": {"known_limit": "Where our DFT code holds a lanthanide's 4f shell in the core, it uses pslibrary's PAW files with an added f projector. That projector was set by agreement with VASP, so a repeat in VASP isn't wholly independent. "}, "run_times": ["melt and quench of 2 cells with the learned potential PET-MAD, 64 runs (160 atoms): 2,707 to 10,926 s each on 4 vCPUs (AMD EPYC, Intel Xeon).", "r²SCAN relaxation in our DFT code, 126 runs (160 atoms): 123 to 1,698 s each on 16 vCPUs (AMD EPYC, Intel Xeon).", "HSE06 single point in our DFT code, 4 runs (160 atoms): 469 to 783 s each on 16 vCPUs (AMD EPYC, Intel Xeon)."]}